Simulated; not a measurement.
{"formula": "Ba2FePaS5", "space_group": "Cmc2_1", "property": "Bader charges", "method": {"name": "r²SCAN+rVV10, with Bader's analysis of the density", "program": "our DFT code", "known_error": "In our tests on over 100 crystals, our DFT code's and VASP's mean charges of an element differed by 0.01 e in the median, and by about 0.3 e at most, in perchlorates, where our DFT code's match a calculation with all the electrons."}, "notes": ["Sites are numbered by element in the order of the structure's list, and are given only where an element's atoms differ by 0.05 e or more.", "A Bader charge is not an oxidation state: in a salt it's usually smaller, and in an alloy it also counts how the atoms share the space.", "Our own script averages the atoms' charges, and gives any maximum of the density on a bond between two like atoms of a non-metal or metalloid to those atoms.", "The values leave out spin–orbit coupling.", "The remaining notes are on the crystal's structure and ground state.", "Few compounds of Pa have been made, so a missing competing phase is likelier than usual.", "Without a U, the gap in r²SCAN+rVV10 of a compound with moments on an open d shell can be several times too narrow.", "r²SCAN+rVV10 can choose the wrong magnetic order, or give one to a crystal that really has none.", "r²SCAN puts the magnetic metals Cr, Fe and Co too low in energy beside many of their compounds, so this crystal's energy above the hull may be too high."], "caution": "The crystal's structure or ground state is in some doubt; see the notes after the results.", "structure": {"cell": {"a": 4.078, "b": 17.461, "c": 12.866}, "sites": [["Ba", "4a", 0, 0.117, 0], ["Ba", "4a", 0, 0.1208, 0.355], ["Fe", "4a", 0, 0.4389, 0.251], ["Pa", "4a", 0, 0.188, 0.6718], ["S", "4a", 0, 0.0359, 0.6676], ["S", "4a", 0, 0.3032, 0.0306], ["S", "4a", 0, 0.3096, 0.3142], ["S", "4a", 0, 0.3389, 0.6771], ["S", "4a", 0, 0.4973, 0.41]], "relaxed_in": "r²SCAN+rVV10", "starting_structure": "a calculated one from the Alexandria database"}, "values": {"mean_charges_e": {"Ba": 1.48, "Fe": 0.86, "Pa": 2.19, "S": -1.2}, "charges_of_unlike_sites_e": {"S1": -1.09, "S2": -1.21, "S3": -1.21, "S4": -1.24, "S5": -1.24}, "mean_basin_volumes_Å3": {"Ba": 25.7, "Fe": 13.0, "Pa": 19.3, "S": 29.1}}, "ground_state": {"method": "r²SCAN+rVV10", "program": "our DFT code", "energy_above_hull_meV_per_atom": 29, "magnetic_order": "antiferromagnetic"}, "notes_on_the_results": {"notes": ["The remaining notes are on the crystal's structure and ground state.", "The ground state's band edges weren't searched for again with spin–orbit coupling, so its gap with that may be too wide."]}, "run_times": {"this_property": ["Our DFT code, r²SCAN+rVV10 single point with Bader charges (36 atoms, 48 k-points, spin-polarised): 2.7 min on 16 vCPUs (Intel Xeon)."]}}